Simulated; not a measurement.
{"material": "amorphous Ga₀.₉Hf₀.₁O₁.₅₅ on 4H-SiC", "family": "amorphous insulators on GaN and silicon carbide", "design": {"channel": "4H-SiC", "host": "Ga", "guest": "Hf", "share": 0.1, "nitrogen": 0}, "what": "one periodic stack of amorphous Ga₀.₉Hf₀.₁O₁.₅₅ and 4H-SiC(0001), with two interfaces", "formula": "Ga40Hf4C120H24O80Si120", "method": "Quenched from the melt with the learned potential PET-MAD, and partly relaxed in r²SCAN with the channel's inner planes held. The barriers use this stack's line-up, HSE06 edges for the channel, and dielectric-dependent PBE0 edges for the vibrating glass. The channel is two mirrored halves, whose backs are capped with hydrogen and face each other across a gap.", "check_against_measurements": {"summary": "Barriers for holes were compared with 18 photoemission values from three groups, mostly of simple oxides on GaN. A change of insulator within one group's values was 0.63 eV off, against 1.03 eV for predicting no change, but among the metal oxides alone it was hardly better than predicting no change. Barriers for electrons failed the same check (1.6 eV off, no better than no change), and oxynitrides, the interface's own dipole and the other properties are unchecked.", "properties": {"barrier for holes": {"bar": "missed, with an error in a change of 0.63 eV, where 0.5 was allowed and predicting no change gives 1.03", "least_change_taken_as_resolved": "0.65 eV"}}, "failed": {"barrier for electrons": "an error in a change of 1.63 eV, against a bar of 0.50 and 1.60 for predicting no change"}}, "known_limit": "Against 12 measured cases on GaN and SiC, ten of this method's conduction edges were within about 0.8 eV, as often high as low. MgO's was about 3 eV too low, and that of an oxide of Al and Ti 1.5 eV too high. So a change in the barrier for electrons between insulators was no better than predicting none.", "caveats": ["By our own rule, a cell is partly crystallised if its cations' strongest Bragg peak is over half a perfect crystal's. Glassy ones have 0.15 to 0.4 of it, and some lie between.", "The hybrid's gaps of these glasses can miss those of real films by about 2 eV either way. Silica's is 9.9 eV against a measured 8.9 (Afanas'ev and Stesmans, 2000), and MgO's barriers on GaN are 2.3 eV for holes and 0.1 for electrons, against a measured 1.2 and 2.8 (Supardan and colleagues, 2019)."], "quench_ps": 14.1, "partly_crystallised": false, "strongest_bragg_peak_of_the_cations": 0.188, "barriers_ev": {"electrons": -1.303, "holes": 3.039}, "r2scan_gap_at_one_k_point_ev": 0.983, "largest_force_left_ev_angstrom": 0.116, "structure_from_learned_potential": {"lattice_angstrom": [[9.228, 5.328, 0.0], [-9.228, 5.328, 0.0], [0.0, 0.0, 45.255]], "sites_fractional": [["Si", 0.9999, 0.5015, 0.6061], ["Si", 0.1643, 0.8292, 0.6042], ["Si", 0.9999, 0.9991, 0.6035], ["Si", 0.1678, 0.3319, 0.6062], ["Si", 0.3324, 0.6685, 0.607], ["Si", 0.3302, 0.165, 0.604], ["Si", 0.5003, 0.4969, 0.6067], ["Si", 0.6661, 0.8326, 0.6056], ["Si", 0.499, 0.999, 0.6075], ["Si", 0.6641, 0.3302, 0.6062], ["Si", 0.8306, 0.6643, 0.6062], ["Si", 0.8363, 0.1668, 0.6067], ["C", 0.1667, 0.6654, 0.5912], ["C", 0.3328, 0.9987, 0.5919], ["C", 0.1656, 0.1665, 0.5903], ["C", 0.3344, 0.5005, 0.5934], ["C", 0.499, 0.8336, 0.5923], ["C", 0.4983, 0.3314, 0.5916], ["C", 0.6642, 0.664, 0.5921], ["C", 0.8333, 0.9995, 0.5915], ["C", 0.6668, 0.1647, 0.5932], ["C", 0.8308, 0.4977, 0.5921], ["C", 0.9976, 0.8307, 0.5914], ["C", 0.0017, 0.334, 0.5925], ["Si", 0.1668, 0.6663, 0.5499], ["Si", 0.3336, 0.9997, 0.55], ["Si", 0.1664, 0.1669, 0.5494], ["Si", 0.3336, 0.5003, 0.5507], ["Si", 0.4995, 0.8335, 0.5505], ["Si", 0.4999, 0.3334, 0.55], ["Si", 0.6658, 0.6658, 0.5503], ["Si", 0.8331, 0.0001, 0.5499], ["Si", 0.6667, 0.1662, 0.5507], ["Si", 0.8327, 0.4995, 0.5504], ["Si", 0.9992, 0.8325, 0.5497], ["Si", 0.0003, 0.3335, 0.5505], ["C", 0.1667, 0.5, 0.5361], ["C", 0.3333, 0.8333, 0.5361], ["C", 0.1667, 1.0, 0.5361], ["C", 0.3333, 0.3333, 0.5361], ["C", 0.5, 0.6667, 0.5361], ["C", 0.5, 0.1667, 0.5361], ["C", 0.6667, 0.5, 0.5361], ["C", 0.8333, 0.8333, 0.5361], ["C", 0.6667, 1.0, 0.5361], ["C", 0.8333, 0.3333, 0.5361], ["C", 0.0, 0.6667, 0.5361], ["C", 0.0, 0.1667, 0.5361], ["Si", 0.1667, 0.5, 0.4943], ["Si", 0.3333, 0.8333, 0.4943], ["Si", 0.1667, 1.0, 0.4943], ["Si", 0.3333, 0.3333, 0.4943], ["Si", 0.5, 0.6667, 0.4943], ["Si", 0.5, 0.1667, 0.4943], ["Si", 0.6667, 0.5, 0.4943], ["Si", 0.8333, 0.8333, 0.4943], ["Si", 0.6667, 1.0, 0.4943], ["Si", 0.8333, 0.3333, 0.4943], ["Si", 0.0, 0.6667, 0.4943], ["Si", 0.0, 0.1667, 0.4943], ["C", 0.1667, 0.6667, 0.4803], ["C", 0.3333, 0.0, 0.4803], ["C", 0.1667, 0.1667, 0.4803], ["C", 0.3333, 0.5, 0.4803], ["C", 0.5, 0.8333, 0.4803], ["C", 0.5, 0.3333, 0.4803], ["C", 0.6667, 0.6667, 0.4803], ["C", 0.8333, 0.0, 0.4803], ["C", 0.6667, 0.1667, 0.4803], ["C", 0.8333, 0.5, 0.4803], ["C", 0.0, 0.8333, 0.4803], ["C", 0.0, 0.3333, 0.4803], ["Si", 0.1667, 0.6667, 0.4386], ["Si", 0.3333, 0.0, 0.4386], ["Si", 0.1667, 0.1667, 0.4386], ["Si", 0.3333, 0.5, 0.4386], ["Si", 0.5, 0.8333, 0.4386], ["Si", 0.5, 0.3333, 0.4386], ["Si", 0.6667, 0.6667, 0.4386], ["Si", 0.8333, 0.0, 0.4386], ["Si", 0.6667, 0.1667, 0.4386], ["Si", 0.8333, 0.5, 0.4386], ["Si", 0.0, 0.8333, 0.4386], ["Si", 0.0, 0.3333, 0.4386], ["C", 1.0, 0.5, 0.4249], ["C", 0.1667, 0.8333, 0.4249], ["C", 0.0, 0.0, 0.4249], ["C", 0.1667, 0.3333, 0.4249], ["C", 0.3333, 0.6667, 0.4249], ["C", 0.3333, 0.1667, 0.4249], ["C", 0.5, 0.5, 0.4249], ["C", 0.6667, 0.8333, 0.4249], ["C", 0.5, 1.0, 0.4249], ["C", 0.6667, 0.3333, 0.4249], ["C", 0.8333, 0.6667, 0.4249], ["C", 0.8333, 0.1667, 0.4249], ["Si", 1.0, 0.5, 0.383], ["Si", 0.1667, 0.8333, 0.383], ["Si", 0.0, 0.0, 0.383], ["Si", 0.1667, 0.3333, 0.383], ["Si", 0.3333, 0.6667, 0.383], ["Si", 0.3333, 0.1667, 0.383], ["Si", 0.5, 0.5, 0.383], ["Si", 0.6667, 0.8333, 0.383], ["Si", 0.5, 1.0, 0.383], ["Si", 0.6667, 0.3333, 0.383], ["Si", 0.8333, 0.6667, 0.383], ["Si", 0.8333, 0.1667, 0.383], ["C", 0.1667, 0.6667, 0.3691], ["C", 0.3333, 0.0, 0.3691], ["C", 0.1667, 0.1667, 0.3691], ["C", 0.3333, 0.5, 0.3691], ["C", 0.5, 0.8333, 0.3691], ["C", 0.5, 0.3333, 0.3691], ["C", 0.6667, 0.6667, 0.3691], ["C", 0.8333, 0.0, 0.3691], ["C", 0.6667, 0.1667, 0.3691], ["C", 0.8333, 0.5, 0.3691], ["C", 0.0, 0.8333, 0.3691], ["C", 0.0, 0.3333, 0.3691], ["H", 0.1667, 0.6667, 0.3454], ["H", 0.3333, 0.0, 0.3454], ["H", 0.1667, 0.1667, 0.3454], ["H", 0.3333, 0.5, 0.3454], ["H", 0.5, 0.8333, 0.3454], ["H", 0.5, 0.3333, 0.3454], ["H", 0.6667, 0.6667, 0.3454], ["H", 0.8333, 0.0, 0.3454], ["H", 0.6667, 0.1667, 0.3454], ["H", 0.8333, 0.5, 0.3454], ["H", 0.0, 0.8333, 0.3454], ["H", 0.0, 0.3333, 0.3454], ["Si", 0.0026, 0.5066, 0.0004], ["Si", 0.1689, 0.8381, 0.9982], ["Si", 0.0013, 0.0048, 0.9991], ["Si", 0.165, 0.3356, 0.0002], ["Si", 0.3329, 0.6709, 0.0013], ["Si", 0.3345, 0.1721, 0.9992], ["Si", 0.4979, 0.5062, 0.999], ["Si", 0.6656, 0.835, 0.9992], ["Si", 0.502, 0.0036, 0.9996], ["Si", 0.6693, 0.3396, 0.9992], ["Si", 0.8328, 0.6691, 0.998], ["Si", 0.8321, 0.1702, 0.0], ["C", 0.1678, 0.6727, 0.0142], ["C", 0.3352, 0.0045, 0.0128], ["C", 0.1673, 0.1695, 0.014], ["C", 0.332, 0.5027, 0.0142], ["C", 0.5014, 0.8378, 0.0142], ["C", 0.501, 0.3393, 0.0129], ["C", 0.6665, 0.6691, 0.013], ["C", 0.8327, 0.0021, 0.0132], ["C", 0.6656, 0.1701, 0.0137], ["C", 0.8344, 0.5049, 0.014], ["C", 0.0006, 0.8361, 0.0123], ["C", 0.9994, 0.3363, 0.0137], ["Si", 0.1667, 0.668, 0.0556], ["Si", 0.3336, 0.0007, 0.055], ["Si", 0.1668, 0.1669, 0.0554], ["Si", 0.3332, 0.5002, 0.0556], ["Si", 0.5006, 0.8344, 0.0556], ["Si", 0.5003, 0.3347, 0.055], ["Si", 0.6667, 0.6668, 0.055], ["Si", 0.8332, 0.0001, 0.0551], ["Si", 0.6662, 0.1671, 0.0554], ["Si", 0.8334, 0.5011, 0.0553], ["Si", 0.0, 0.8334, 0.0547], ["Si", 0.9999, 0.3337, 0.0554], ["C", 0.1667, 0.5, 0.0694], ["C", 0.3333, 0.8333, 0.0694], ["C", 0.1667, 1.0, 0.0694], ["C", 0.3333, 0.3333, 0.0694], ["C", 0.5, 0.6667, 0.0694], ["C", 0.5, 0.1667, 0.0694], ["C", 0.6667, 0.5, 0.0694], ["C", 0.8333, 0.8333, 0.0694], ["C", 0.6667, 1.0, 0.0694], ["C", 0.8333, 0.3333, 0.0694], ["C", 0.0, 0.6667, 0.0694], ["C", 0.0, 0.1667, 0.0694], ["Si", 0.1667, 0.5, 0.1113], ["Si", 0.3333, 0.8333, 0.1113], ["Si", 0.1667, 1.0, 0.1113], ["Si", 0.3333, 0.3333, 0.1113], ["Si", 0.5, 0.6667, 0.1113], ["Si", 0.5, 0.1667, 0.1113], ["Si", 0.6667, 0.5, 0.1113], ["Si", 0.8333, 0.8333, 0.1113], ["Si", 0.6667, 1.0, 0.1113], ["Si", 0.8333, 0.3333, 0.1113], ["Si", 0.0, 0.6667, 0.1113], ["Si", 0.0, 0.1667, 0.1113], ["C", 0.1667, 0.6667, 0.1252], ["C", 0.3333, 0.0, 0.1252], ["C", 0.1667, 0.1667, 0.1252], ["C", 0.3333, 0.5, 0.1252], ["C", 0.5, 0.8333, 0.1252], ["C", 0.5, 0.3333, 0.1252], ["C", 0.6667, 0.6667, 0.1252], ["C", 0.8333, 0.0, 0.1252], ["C", 0.6667, 0.1667, 0.1252], ["C", 0.8333, 0.5, 0.1252], ["C", 0.0, 0.8333, 0.1252], ["C", 0.0, 0.3333, 0.1252], ["Si", 0.1667, 0.6667, 0.1669], ["Si", 0.3333, 0.0, 0.1669], ["Si", 0.1667, 0.1667, 0.1669], ["Si", 0.3333, 0.5, 0.1669], ["Si", 0.5, 0.8333, 0.1669], ["Si", 0.5, 0.3333, 0.1669], ["Si", 0.6667, 0.6667, 0.1669], ["Si", 0.8333, 0.0, 0.1669], ["Si", 0.6667, 0.1667, 0.1669], ["Si", 0.8333, 0.5, 0.1669], ["Si", 0.0, 0.8333, 0.1669], ["Si", 0.0, 0.3333, 0.1669], ["C", 1.0, 0.5, 0.1807], ["C", 0.1667, 0.8333, 0.1807], ["C", 0.0, 0.0, 0.1807], ["C", 0.1667, 0.3333, 0.1807], ["C", 0.3333, 0.6667, 0.1807], ["C", 0.3333, 0.1667, 0.1807], ["C", 0.5, 0.5, 0.1807], ["C", 0.6667, 0.8333, 0.1807], ["C", 0.5, 1.0, 0.1807], ["C", 0.6667, 0.3333, 0.1807], ["C", 0.8333, 0.6667, 0.1807], ["C", 0.8333, 0.1667, 0.1807], ["Si", 1.0, 0.5, 0.2225], ["Si", 0.1667, 0.8333, 0.2225], ["Si", 0.0, 0.0, 0.2225], ["Si", 0.1667, 0.3333, 0.2225], ["Si", 0.3333, 0.6667, 0.2225], ["Si", 0.3333, 0.1667, 0.2225], ["Si", 0.5, 0.5, 0.2225], ["Si", 0.6667, 0.8333, 0.2225], ["Si", 0.5, 1.0, 0.2225], ["Si", 0.6667, 0.3333, 0.2225], ["Si", 0.8333, 0.6667, 0.2225], ["Si", 0.8333, 0.1667, 0.2225], ["C", 0.1667, 0.6667, 0.2365], ["C", 0.3333, 0.0, 0.2365], ["C", 0.1667, 0.1667, 0.2365], ["C", 0.3333, 0.5, 0.2365], ["C", 0.5, 0.8333, 0.2365], ["C", 0.5, 0.3333, 0.2365], ["C", 0.6667, 0.6667, 0.2365], ["C", 0.8333, 0.0, 0.2365], ["C", 0.6667, 0.1667, 0.2365], ["C", 0.8333, 0.5, 0.2365], ["C", 0.0, 0.8333, 0.2365], ["C", 0.0, 0.3333, 0.2365], ["H", 0.1667, 0.6667, 0.2601], ["H", 0.3333, 0.0, 0.2601], ["H", 0.1667, 0.1667, 0.2601], ["H", 0.3333, 0.5, 0.2601], ["H", 0.5, 0.8333, 0.2601], ["H", 0.5, 0.3333, 0.2601], ["H", 0.6667, 0.6667, 0.2601], ["H", 0.8333, 0.0, 0.2601], ["H", 0.6667, 0.1667, 0.2601], ["H", 0.8333, 0.5, 0.2601], ["H", 0.0, 0.8333, 0.2601], ["H", 0.0, 0.3333, 0.2601], ["O", 0.1652, 0.0755, 0.8487], ["Ga", 0.4858, 0.9164, 0.8785], ["O", 0.6025, 0.0143, 0.7641], ["O", 0.5434, 0.8161, 0.6951], ["Ga", 0.3299, 0.8913, 0.938], ["Ga", 0.0173, 0.0412, 0.7223], ["O", 0.2622, 0.7795, 0.6917], ["O", 0.6485, 0.54, 0.8495], ["O", 0.6868, 0.0566, 0.8666], ["O", 0.4923, 0.2113, 0.7536], ["O", 0.5946, 0.9028, 0.9133], ["Ga", 0.3375, 0.0656, 0.8412], ["O", 0.8772, 0.9863, 0.6911], ["Ga", 0.2639, 0.1869, 0.782], ["Ga", 0.1837, 0.5573, 0.898], ["O", 0.3429, 0.9038, 0.8505], ["O", 0.6517, 0.331, 0.6421], ["O", 0.1647, 0.1919, 0.9079], ["Hf", 0.8526, 0.4479, 0.9352], ["O", 0.3391, 0.1877, 0.963], ["Ga", 0.4053, 0.4988, 0.8171], ["O", 0.7035, 0.2411, 0.9126], ["O", 0.3307, 0.5046, 0.9091], ["O", 0.3404, 0.6807, 0.9656], ["O", 0.0131, 0.0059, 0.6404], ["Ga", 0.7345, 0.138, 0.7348], ["O", 0.1608, 0.5846, 0.8567], ["Ga", 0.9909, 0.0655, 0.9278], ["Ga", 0.6843, 0.0744, 0.9374], ["Ga", 0.4181, 0.0023, 0.7731], ["Ga", 0.4259, 0.8416, 0.6685], ["O", 0.3136, 0.1595, 0.6407], ["O", 0.9897, 0.6638, 0.7], ["O", 0.8274, 0.6586, 0.9619], ["O", 0.6181, 0.6622, 0.9062], ["O", 0.8269, 0.1728, 0.9642], ["O", 0.0807, 0.1477, 0.7983], ["Ga", 0.1654, 0.986, 0.6576], ["Ga", 0.0087, 0.2454, 0.7745], ["Ga", 0.5241, 0.2134, 0.8995], ["O", 0.643, 0.1156, 0.7], ["O", 0.0053, 0.0077, 0.9636], ["O", 0.3048, 0.9508, 0.7396], ["Ga", 0.7144, 0.8323, 0.6785], ["Ga", 0.1575, 0.3849, 0.7125], ["Ga", 0.7312, 0.7201, 0.8307], ["O", 0.3767, 0.8194, 0.7933], ["O", 0.6555, 0.6479, 0.6941], ["O", 0.8909, 0.8044, 0.8037], ["O", 0.8433, 0.375, 0.8548], ["O", 0.0512, 0.4583, 0.6968], ["O", 0.4351, 0.2472, 0.6903], ["O", 0.8497, 0.1672, 0.6425], ["O", 0.0656, 0.6159, 0.7658], ["Ga", 0.604, 0.2333, 0.6784], ["Ga", 0.0246, 0.417, 0.8378], ["O", 0.1648, 0.9921, 0.6971], ["O", 0.325, 0.6784, 0.6431], ["Ga", 0.8001, 0.707, 0.9238], ["O", 0.7087, 0.3757, 0.8019], ["O", 0.1807, 0.848, 0.9621], ["O", 0.725, 0.4218, 0.6936], ["O", 0.4222, 0.3753, 0.7904], ["Ga", 0.4865, 0.6361, 0.7112], ["Ga", 0.8487, 0.244, 0.8832], ["O", 0.5058, 0.0008, 0.9619], ["Ga", 0.885, 0.4618, 0.7776], ["Ga", 0.8403, 0.7498, 0.7622], ["Ga", 0.9945, 0.9875, 0.8247], ["Ga", 0.8954, 0.4736, 0.7128], ["O", 0.48, 0.5136, 0.9621], ["O", 0.8625, 0.1141, 0.9106], ["O", 0.4003, 0.6581, 0.7474], ["O", 0.7658, 0.5504, 0.7601], ["O", 0.1589, 0.8285, 0.6406], ["O", 0.4105, 0.0195, 0.9055], ["Ga", 0.3436, 0.1328, 0.7228], ["Ga", 0.759, 0.9418, 0.8852], ["O", 0.0203, 0.2598, 0.8574], ["Hf", 0.3206, 0.3324, 0.9386], ["O", 0.6815, 0.3469, 0.9636], ["O", 0.5719, 0.6777, 0.8067], ["O", 0.1562, 0.3976, 0.7533], ["O", 0.999, 0.8717, 0.7411], ["Ga", 0.6895, 0.5322, 0.6668], ["O", 0.2662, 0.5481, 0.8078], ["O", 0.9001, 0.1175, 0.7451], ["O", 0.4735, 0.7516, 0.8581], ["O", 0.1104, 0.211, 0.6948], ["O", 0.8268, 0.9004, 0.8488], ["O", 0.5016, 0.4785, 0.6439], ["O", 0.3428, 0.4644, 0.6968], ["O", 0.9964, 0.4187, 0.9071], ["Ga", 0.6837, 0.3812, 0.842], ["O", 0.0023, 0.5133, 0.6414], ["O", 0.6513, 0.8238, 0.9631], ["O", 0.4768, 0.3518, 0.9066], ["O", 0.0076, 0.518, 0.9649], ["O", 0.8829, 0.8895, 0.9076], ["O", 0.3244, 0.0683, 0.8002], ["Ga", 0.1341, 0.8229, 0.7195], ["O", 0.1699, 0.3322, 0.9642], ["Ga", 0.3246, 0.7289, 0.8334], ["Ga", 0.5023, 0.5063, 0.8822], ["Ga", 0.5909, 0.3853, 0.7725], ["Hf", 0.5537, 0.8046, 0.7735], ["O", 0.8322, 0.34, 0.7441], ["Ga", 0.9817, 0.144, 0.663], ["Hf", 0.481, 0.6983, 0.9347], ["O", 0.3511, 0.4038, 0.8537], ["O", 0.662, 0.8351, 0.6409], ["O", 0.8233, 0.6661, 0.642], ["O", 0.1738, 0.3167, 0.6427], ["O", 0.209, 0.1651, 0.7435], ["O", 0.3163, 0.7438, 0.9121], ["Ga", 0.3388, 0.3316, 0.6664], ["Ga", 0.1143, 0.6304, 0.6706], ["O", 0.7, 0.7909, 0.751], ["Ga", 0.2186, 0.5843, 0.7696], ["Ga", 0.1765, 0.2408, 0.8683], ["O", 0.4932, 0.0015, 0.644], ["O", 0.5122, 0.222, 0.8569], ["O", 0.8364, 0.5752, 0.9069], ["O", 0.9616, 0.3562, 0.7993]]}, "structure_after_r2scan": {"lattice_angstrom": [[9.228, 5.328, 0.0], [-9.228, 5.328, 0.0], [0.0, 0.0, 45.255]], "sites_fractional": [["Si", 0.9994, 0.4994, 0.6062], ["Si", 0.1642, 0.8273, 0.6041], ["Si", 0.9998, 0.9973, 0.6034], ["Si", 0.1675, 0.3297, 0.6065], ["Si", 0.3316, 0.6662, 0.6068], ["Si", 0.3301, 0.1634, 0.6036], ["Si", 0.5005, 0.4956, 0.6064], ["Si", 0.6652, 0.8307, 0.6056], ["Si", 0.4992, 0.998, 0.6076], ["Si", 0.6642, 0.3291, 0.6058], ["Si", 0.8306, 0.6634, 0.6063], ["Si", 0.8362, 0.1651, 0.607], ["C", 0.1661, 0.6634, 0.5913], ["C", 0.333, 0.9972, 0.592], ["C", 0.1654, 0.165, 0.5904], ["C", 0.334, 0.4988, 0.5936], ["C", 0.4985, 0.8322, 0.5926], ["C", 0.4984, 0.33, 0.5915], ["C", 0.6645, 0.6633, 0.5922], ["C", 0.8328, 0.9978, 0.5918], ["C", 0.667, 0.1636, 0.5934], ["C", 0.831, 0.4968, 0.5923], ["C", 0.9978, 0.8293, 0.5915], ["C", 0.0013, 0.3323, 0.5928], ["Si", 0.1666, 0.6659, 0.5499], ["Si", 0.3337, 0.9994, 0.55], ["Si", 0.1663, 0.1667, 0.5493], ["Si", 0.3335, 0.5, 0.5507], ["Si", 0.4993, 0.8332, 0.5505], ["Si", 0.4998, 0.333, 0.5498], ["Si", 0.6659, 0.6657, 0.5502], ["Si", 0.8331, 0.9998, 0.55], ["Si", 0.6668, 0.1659, 0.5507], ["Si", 0.8328, 0.4994, 0.5503], ["Si", 0.9991, 0.8322, 0.5497], ["Si", 0.0004, 0.3331, 0.5506], ["C", 0.1667, 0.5, 0.5361], ["C", 0.3333, 0.8333, 0.5361], ["C", 0.1667, 1.0, 0.5361], ["C", 0.3333, 0.3333, 0.5361], ["C", 0.5, 0.6667, 0.5361], ["C", 0.5, 0.1667, 0.5361], ["C", 0.6667, 0.5, 0.5361], ["C", 0.8333, 0.8333, 0.5361], ["C", 0.6667, 1.0, 0.5361], ["C", 0.8333, 0.3333, 0.5361], ["C", 0.0, 0.6667, 0.5361], ["C", 0.0, 0.1667, 0.5361], ["Si", 0.1667, 0.5, 0.4943], ["Si", 0.3333, 0.8333, 0.4943], ["Si", 0.1667, 1.0, 0.4943], ["Si", 0.3333, 0.3333, 0.4943], ["Si", 0.5, 0.6667, 0.4943], ["Si", 0.5, 0.1667, 0.4943], ["Si", 0.6667, 0.5, 0.4943], ["Si", 0.8333, 0.8333, 0.4943], ["Si", 0.6667, 1.0, 0.4943], ["Si", 0.8333, 0.3333, 0.4943], ["Si", 0.0, 0.6667, 0.4943], ["Si", 0.0, 0.1667, 0.4943], ["C", 0.1667, 0.6667, 0.4803], ["C", 0.3333, 0.0, 0.4803], ["C", 0.1667, 0.1667, 0.4803], ["C", 0.3333, 0.5, 0.4803], ["C", 0.5, 0.8333, 0.4803], ["C", 0.5, 0.3333, 0.4803], ["C", 0.6667, 0.6667, 0.4803], ["C", 0.8333, 0.0, 0.4803], ["C", 0.6667, 0.1667, 0.4803], ["C", 0.8333, 0.5, 0.4803], ["C", 0.0, 0.8333, 0.4803], ["C", 0.0, 0.3333, 0.4803], ["Si", 0.1667, 0.6667, 0.4386], ["Si", 0.3333, 0.0, 0.4386], ["Si", 0.1667, 0.1667, 0.4386], ["Si", 0.3333, 0.5, 0.4386], ["Si", 0.5, 0.8333, 0.4386], ["Si", 0.5, 0.3333, 0.4386], ["Si", 0.6667, 0.6667, 0.4386], ["Si", 0.8333, 0.0, 0.4386], ["Si", 0.6667, 0.1667, 0.4386], ["Si", 0.8333, 0.5, 0.4386], ["Si", 0.0, 0.8333, 0.4386], ["Si", 0.0, 0.3333, 0.4386], ["C", 1.0, 0.5, 0.4249], ["C", 0.1667, 0.8333, 0.4249], ["C", 0.0, 0.0, 0.4249], ["C", 0.1667, 0.3333, 0.4249], ["C", 0.3333, 0.6667, 0.4249], ["C", 0.3333, 0.1667, 0.4249], ["C", 0.5, 0.5, 0.4249], ["C", 0.6667, 0.8333, 0.4249], ["C", 0.5, 1.0, 0.4249], ["C", 0.6667, 0.3333, 0.4249], ["C", 0.8333, 0.6667, 0.4249], ["C", 0.8333, 0.1667, 0.4249], ["Si", 1.0, 0.5, 0.383], ["Si", 0.1667, 0.8333, 0.383], ["Si", 0.0, 0.0, 0.383], ["Si", 0.1667, 0.3333, 0.383], ["Si", 0.3333, 0.6667, 0.383], ["Si", 0.3333, 0.1667, 0.383], ["Si", 0.5, 0.5, 0.383], ["Si", 0.6667, 0.8333, 0.383], ["Si", 0.5, 1.0, 0.383], ["Si", 0.6667, 0.3333, 0.383], ["Si", 0.8333, 0.6667, 0.383], ["Si", 0.8333, 0.1667, 0.383], ["C", 0.1667, 0.6667, 0.3691], ["C", 0.3333, 0.0, 0.3691], ["C", 0.1667, 0.1667, 0.3691], ["C", 0.3333, 0.5, 0.3691], ["C", 0.5, 0.8333, 0.3691], ["C", 0.5, 0.3333, 0.3691], ["C", 0.6667, 0.6667, 0.3691], ["C", 0.8333, 0.0, 0.3691], ["C", 0.6667, 0.1667, 0.3691], ["C", 0.8333, 0.5, 0.3691], ["C", 0.0, 0.8333, 0.3691], ["C", 0.0, 0.3333, 0.3691], ["H", 0.1667, 0.6667, 0.3454], ["H", 0.3333, 0.0, 0.3454], ["H", 0.1667, 0.1667, 0.3454], ["H", 0.3333, 0.5, 0.3454], ["H", 0.5, 0.8333, 0.3454], ["H", 0.5, 0.3333, 0.3454], ["H", 0.6667, 0.6667, 0.3454], ["H", 0.8333, 0.0, 0.3454], ["H", 0.6667, 0.1667, 0.3454], ["H", 0.8333, 0.5, 0.3454], ["H", 0.0, 0.8333, 0.3454], ["H", 0.0, 0.3333, 0.3454], ["Si", 0.0023, 0.5041, 0.0005], ["Si", 0.1684, 0.8352, 0.9984], ["Si", 0.0024, 0.0027, 0.9994], ["Si", 0.1663, 0.3336, 0.0004], ["Si", 0.334, 0.6693, 0.0017], ["Si", 0.3347, 0.1682, 0.0002], ["Si", 0.4981, 0.503, 0.9994], ["Si", 0.6664, 0.8355, 0.9996], ["Si", 0.5013, 0.0007, 0.9998], ["Si", 0.669, 0.3372, 0.9993], ["Si", 0.8327, 0.6689, 0.9984], ["Si", 0.8335, 0.1705, 1.0], ["C", 0.168, 0.6701, 0.014], ["C", 0.3349, 0.0013, 0.013], ["C", 0.1678, 0.1676, 0.0142], ["C", 0.3327, 0.5013, 0.0141], ["C", 0.5016, 0.8362, 0.0144], ["C", 0.5014, 0.3372, 0.0129], ["C", 0.6656, 0.6683, 0.0128], ["C", 0.834, 0.0022, 0.0129], ["C", 0.6658, 0.1682, 0.0135], ["C", 0.8344, 0.5036, 0.0137], ["C", 0.0011, 0.8347, 0.0125], ["C", 0.0004, 0.335, 0.0136], ["Si", 0.1665, 0.6675, 0.0556], ["Si", 0.3335, 0.9999, 0.0552], ["Si", 0.1667, 0.1666, 0.0556], ["Si", 0.3332, 0.4999, 0.0557], ["Si", 0.5005, 0.8341, 0.0558], ["Si", 0.5005, 0.3344, 0.0552], ["Si", 0.6663, 0.6667, 0.0551], ["Si", 0.8333, 0.0002, 0.0552], ["Si", 0.6661, 0.1666, 0.0554], ["Si", 0.8334, 0.5008, 0.0552], ["Si", 0.0004, 0.8332, 0.0548], ["Si", 0.9999, 0.3333, 0.0555], ["C", 0.1667, 0.5, 0.0694], ["C", 0.3333, 0.8333, 0.0694], ["C", 0.1667, 1.0, 0.0694], ["C", 0.3333, 0.3333, 0.0694], ["C", 0.5, 0.6667, 0.0694], ["C", 0.5, 0.1667, 0.0694], ["C", 0.6667, 0.5, 0.0694], ["C", 0.8333, 0.8333, 0.0694], ["C", 0.6667, 1.0, 0.0694], ["C", 0.8333, 0.3333, 0.0694], ["C", 0.0, 0.6667, 0.0694], ["C", 0.0, 0.1667, 0.0694], ["Si", 0.1667, 0.5, 0.1113], ["Si", 0.3333, 0.8333, 0.1113], ["Si", 0.1667, 1.0, 0.1113], ["Si", 0.3333, 0.3333, 0.1113], ["Si", 0.5, 0.6667, 0.1113], ["Si", 0.5, 0.1667, 0.1113], ["Si", 0.6667, 0.5, 0.1113], ["Si", 0.8333, 0.8333, 0.1113], ["Si", 0.6667, 1.0, 0.1113], ["Si", 0.8333, 0.3333, 0.1113], ["Si", 0.0, 0.6667, 0.1113], ["Si", 0.0, 0.1667, 0.1113], ["C", 0.1667, 0.6667, 0.1252], ["C", 0.3333, 0.0, 0.1252], ["C", 0.1667, 0.1667, 0.1252], ["C", 0.3333, 0.5, 0.1252], ["C", 0.5, 0.8333, 0.1252], ["C", 0.5, 0.3333, 0.1252], ["C", 0.6667, 0.6667, 0.1252], ["C", 0.8333, 0.0, 0.1252], ["C", 0.6667, 0.1667, 0.1252], ["C", 0.8333, 0.5, 0.1252], ["C", 0.0, 0.8333, 0.1252], ["C", 0.0, 0.3333, 0.1252], ["Si", 0.1667, 0.6667, 0.1669], ["Si", 0.3333, 0.0, 0.1669], ["Si", 0.1667, 0.1667, 0.1669], ["Si", 0.3333, 0.5, 0.1669], ["Si", 0.5, 0.8333, 0.1669], ["Si", 0.5, 0.3333, 0.1669], ["Si", 0.6667, 0.6667, 0.1669], ["Si", 0.8333, 0.0, 0.1669], ["Si", 0.6667, 0.1667, 0.1669], ["Si", 0.8333, 0.5, 0.1669], ["Si", 0.0, 0.8333, 0.1669], ["Si", 0.0, 0.3333, 0.1669], ["C", 1.0, 0.5, 0.1807], ["C", 0.1667, 0.8333, 0.1807], ["C", 0.0, 0.0, 0.1807], ["C", 0.1667, 0.3333, 0.1807], ["C", 0.3333, 0.6667, 0.1807], ["C", 0.3333, 0.1667, 0.1807], ["C", 0.5, 0.5, 0.1807], ["C", 0.6667, 0.8333, 0.1807], ["C", 0.5, 1.0, 0.1807], ["C", 0.6667, 0.3333, 0.1807], ["C", 0.8333, 0.6667, 0.1807], ["C", 0.8333, 0.1667, 0.1807], ["Si", 1.0, 0.5, 0.2225], ["Si", 0.1667, 0.8333, 0.2225], ["Si", 0.0, 0.0, 0.2225], ["Si", 0.1667, 0.3333, 0.2225], ["Si", 0.3333, 0.6667, 0.2225], ["Si", 0.3333, 0.1667, 0.2225], ["Si", 0.5, 0.5, 0.2225], ["Si", 0.6667, 0.8333, 0.2225], ["Si", 0.5, 1.0, 0.2225], ["Si", 0.6667, 0.3333, 0.2225], ["Si", 0.8333, 0.6667, 0.2225], ["Si", 0.8333, 0.1667, 0.2225], ["C", 0.1667, 0.6667, 0.2365], ["C", 0.3333, 0.0, 0.2365], ["C", 0.1667, 0.1667, 0.2365], ["C", 0.3333, 0.5, 0.2365], ["C", 0.5, 0.8333, 0.2365], ["C", 0.5, 0.3333, 0.2365], ["C", 0.6667, 0.6667, 0.2365], ["C", 0.8333, 0.0, 0.2365], ["C", 0.6667, 0.1667, 0.2365], ["C", 0.8333, 0.5, 0.2365], ["C", 0.0, 0.8333, 0.2365], ["C", 0.0, 0.3333, 0.2365], ["H", 0.1667, 0.6667, 0.2601], ["H", 0.3333, 0.0, 0.2601], ["H", 0.1667, 0.1667, 0.2601], ["H", 0.3333, 0.5, 0.2601], ["H", 0.5, 0.8333, 0.2601], ["H", 0.5, 0.3333, 0.2601], ["H", 0.6667, 0.6667, 0.2601], ["H", 0.8333, 0.0, 0.2601], ["H", 0.6667, 0.1667, 0.2601], ["H", 0.8333, 0.5, 0.2601], ["H", 0.0, 0.8333, 0.2601], ["H", 0.0, 0.3333, 0.2601], ["O", 0.1682, 0.0522, 0.8485], ["Ga", 0.4827, 0.8884, 0.8782], ["O", 0.6011, 0.9955, 0.7644], ["O", 0.5442, 0.8, 0.6947], ["Ga", 0.3268, 0.863, 0.939], ["Ga", 0.0158, 0.0276, 0.7219], ["O", 0.2683, 0.7753, 0.6914], ["O", 0.654, 0.5141, 0.8497], ["O", 0.6862, 0.0185, 0.8662], ["O", 0.4917, 0.1995, 0.7536], ["O", 0.5857, 0.8688, 0.9125], ["Ga", 0.338, 0.0399, 0.8411], ["O", 0.8736, 0.9714, 0.691], ["Ga", 0.2705, 0.1673, 0.7815], ["Ga", 0.1788, 0.5271, 0.8976], ["O", 0.34, 0.8756, 0.8494], ["O", 0.652, 0.3293, 0.6421], ["O", 0.1668, 0.168, 0.9077], ["Hf", 0.8498, 0.3949, 0.9364], ["O", 0.3403, 0.1775, 0.9639], ["Ga", 0.4092, 0.4793, 0.8179], ["O", 0.6966, 0.1981, 0.9127], ["O", 0.333, 0.4824, 0.9088], ["O", 0.3467, 0.6806, 0.9655], ["O", 0.0129, 0.002, 0.6405], ["Ga", 0.7345, 0.1232, 0.7351], ["O", 0.1514, 0.5524, 0.8565], ["Ga", 0.9945, 0.0282, 0.9259], ["Ga", 0.6843, 0.0241, 0.9414], ["Ga", 0.415, 0.9773, 0.7723], ["Ga", 0.4344, 0.8379, 0.6684], ["O", 0.3141, 0.1566, 0.6405], ["O", 0.9945, 0.653, 0.6999], ["O", 0.8243, 0.6722, 0.9629], ["O", 0.6222, 0.6398, 0.9056], ["O", 0.8252, 0.1769, 0.9634], ["O", 0.0851, 0.1262, 0.798], ["Ga", 0.1662, 0.9829, 0.6569], ["Ga", 0.0165, 0.229, 0.7746], ["Ga", 0.5218, 0.1822, 0.9011], ["O", 0.6398, 0.1019, 0.7006], ["O", 0.0109, 0.0103, 0.9639], ["O", 0.3058, 0.9414, 0.739], ["Ga", 0.7154, 0.8151, 0.6774], ["Ga", 0.1604, 0.3733, 0.7129], ["Ga", 0.738, 0.6937, 0.8301], ["O", 0.3668, 0.7885, 0.7912], ["O", 0.6571, 0.6323, 0.6939], ["O", 0.8995, 0.7841, 0.8037], ["O", 0.8356, 0.3359, 0.8557], ["O", 0.0611, 0.453, 0.6967], ["O", 0.4397, 0.2385, 0.6897], ["O", 0.848, 0.1638, 0.6431], ["O", 0.0669, 0.5968, 0.7679], ["Ga", 0.6061, 0.2206, 0.6775], ["Ga", 0.0153, 0.3805, 0.8388], ["O", 0.1676, 0.9856, 0.6965], ["O", 0.3233, 0.6747, 0.6433], ["Ga", 0.8, 0.6699, 0.9236], ["O", 0.7118, 0.357, 0.8021], ["O", 0.1804, 0.8396, 0.9621], ["O", 0.7312, 0.4091, 0.6931], ["O", 0.4249, 0.3557, 0.7912], ["Ga", 0.488, 0.6203, 0.7104], ["Ga", 0.8387, 0.2009, 0.884], ["O", 0.504, 0.9901, 0.962], ["Ga", 0.8879, 0.4404, 0.7778], ["Ga", 0.8498, 0.7353, 0.7622], ["Ga", 0.9973, 0.9667, 0.8247], ["Ga", 0.9016, 0.462, 0.7119], ["O", 0.4799, 0.5058, 0.9618], ["O", 0.8562, 0.0717, 0.9118], ["O", 0.4101, 0.64, 0.7474], ["O", 0.7686, 0.5359, 0.7609], ["O", 0.1599, 0.8253, 0.6406], ["O", 0.4028, 0.987, 0.9049], ["Ga", 0.3476, 0.1256, 0.7222], ["Ga", 0.7542, 0.9011, 0.886], ["O", 0.0176, 0.2239, 0.8569], ["Hf", 0.3162, 0.3132, 0.9392], ["O", 0.6806, 0.3424, 0.9635], ["O", 0.5762, 0.657, 0.8075], ["O", 0.1586, 0.3861, 0.7536], ["O", 0.0033, 0.8599, 0.7404], ["Ga", 0.6932, 0.5179, 0.6659], ["O", 0.2702, 0.5265, 0.8081], ["O", 0.9007, 0.1035, 0.7456], ["O", 0.4649, 0.722, 0.8581], ["O", 0.1015, 0.1978, 0.6956], ["O", 0.8297, 0.8727, 0.8488], ["O", 0.5031, 0.4762, 0.6436], ["O", 0.3441, 0.4472, 0.697], ["O", 0.9973, 0.3771, 0.9068], ["Ga", 0.6817, 0.3504, 0.8422], ["O", 0.001, 0.5099, 0.6417], ["O", 0.655, 0.8374, 0.9626], ["O", 0.476, 0.324, 0.9073], ["O", 0.004, 0.506, 0.9647], ["O", 0.8888, 0.8531, 0.9063], ["O", 0.3289, 0.0471, 0.8001], ["Ga", 0.1394, 0.8164, 0.7176], ["O", 0.1762, 0.3309, 0.9642], ["Ga", 0.3163, 0.698, 0.8336], ["Ga", 0.5063, 0.4784, 0.8828], ["Ga", 0.595, 0.3713, 0.7727], ["Hf", 0.5591, 0.7864, 0.7742], ["O", 0.834, 0.3263, 0.7434], ["Ga", 0.9767, 0.1343, 0.6633], ["Hf", 0.4741, 0.6719, 0.9346], ["O", 0.3543, 0.381, 0.8541], ["O", 0.6571, 0.8313, 0.6411], ["O", 0.8222, 0.6641, 0.6424], ["O", 0.1738, 0.3123, 0.6431], ["O", 0.211, 0.1533, 0.7435], ["O", 0.3055, 0.7119, 0.9123], ["Ga", 0.3431, 0.3264, 0.6648], ["Ga", 0.1239, 0.6243, 0.6697], ["O", 0.7124, 0.7842, 0.7534], ["Ga", 0.2271, 0.5754, 0.7705], ["Ga", 0.18, 0.2173, 0.8682], ["O", 0.496, 0.0009, 0.6446], ["O", 0.5111, 0.1931, 0.8575], ["O", 0.8299, 0.5287, 0.9101], ["O", 0.9607, 0.3307, 0.7997]]}, "definitions": "The barrier for holes is the channel's valence edge less the insulator's, and that for electrons is the insulator's conduction edge less the channel's. By our own rule, the glass's valence edge passes over one filled level for every 20 anions, which in oxides usually puts it 0.2 to 0.7 eV under the highest, and with nitrogen can put it further. Its conduction edge passes over up to as many empty levels that are spread over fewer than ten atoms.", "run_times": ["r²SCAN and HSE06 on the channel's crystal (8 atoms): 8 s on 16 vCPUs (Intel Xeon).", "melt, quench and vibrations of the glass with PET-MAD, 6 runs (120 atoms): 2,593 to 2,874 s each on 4 vCPUs (AMD EPYC).", "r²SCAN relaxation of the glass in the DFT code, 6 runs (120 atoms): 208 to 909 s each on 16 vCPUs (AMD EPYC, Intel Xeon).", "levels of the glass in the DFT code, once with HSE06 and twice with dielectric-dependent PBE0, 6 runs (120 atoms): 415 to 1,217 s each on 16 vCPUs (AMD EPYC, Intel Xeon).", "melt and quench of the insulator on the channel with PET-MAD, 10 runs (292 atoms): 1,308 to 3,295 s each on 16 vCPUs (AMD EPYC).", "r²SCAN relaxation of the stack in the DFT code, 10 runs (388 atoms): 197 to 800 s each on 16 vCPUs (AMD EPYC, Intel Xeon)."]}